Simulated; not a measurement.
{"formula": "Ba4Pd3Cu", "space_group": "Pmm2", "property": "plasma frequency and Fermi velocity", "method": {"name": "r²SCAN", "program": "The DFT code and BoltzTraP2 26.3.1", "known_error": "In our tests on 28 metals, its plasma frequencies missed the measured ones by 13% in the median and were mostly too high, most of all in the magnets Fe and FeSn, at 1.7 and 2.6 times the measured."}, "notes": ["BoltzTraP2 interpolated the bands from 392 irreducible k-points. The sums over the Fermi surface are at 300 K, without spin–orbit coupling. The plasma frequency is Drude's, unscreened. All electrons are taken to have one mean free path λ, which isn't calculated. Correlations that make electrons heavier are left out."], "values": {"plasma_frequency_eV": 2.96, "rms_fermi_velocity_1e5_m_per_s": 4.84, "resistivity_times_mean_free_path_1e-16_ohm_m2": 29.4, "lowest_plasma_frequency_eV": 2.64, "highest_plasma_frequency_eV": 3.38, "resistivity_times_mean_free_path_along_best_axis_1e-16_ohm_m2": 24.3, "resistivity_times_mean_free_path_along_worst_axis_1e-16_ohm_m2": 33.3}, "structure": {"cell": {"a": 4.46, "b": 4.671, "c": 11.955}, "sites": [["Ba", "1a", 0, 0, 0], ["Ba", "1b", 0, 0.5, 0.2818], ["Ba", "1c", 0.5, 0, 0.5039], ["Ba", "1d", 0.5, 0.5, 0.77], ["Pd", "1a", 0, 0, 0.7117], ["Pd", "1b", 0, 0.5, 0.565], ["Pd", "1c", 0.5, 0, 0.1921], ["Cu", "1d", 0.5, 0.5, 0.0868]], "relaxed_in": "r²SCAN", "starting_structure": "a calculated one from the Alexandria database"}, "ground_state": {"method": "r²SCAN", "program": "dft", "energy_above_hull_meV_per_atom": 19, "magnetic_order": "none"}, "notes_on_the_results": {"notes": ["The plasma frequency is 3.38 eV along b, 2.81 along a and 2.64 along c, with a root mean square of 2.96. On their own k-mesh, these sums have 0.44 states per eV and atom at the Fermi level.", "The resistivity times λ is 24.3 × 10⁻¹⁶ Ω m² along b, 32.3 along c and 33.3 along a, with a harmonic mean of 29.4."]}, "run_times": {"this_property": ["r²SCAN single point with band energies (8 atoms, 196 k-points, bands at 64 k-points): 28 s on 4 vCPUs (AMD EPYC).", "r²SCAN single point with band energies, 4 runs (8 atoms, 196 k-points): from 18 s (bands at 158 k-points) to 38 s (bands at 320 k-points) on 16 vCPUs (AMD EPYC), summing to 2.0 min.", "BoltzTraP2, band interpolation and Boltzmann transport, 3 runs (8 atoms): from 4 s (4 bands, 64 irreducible k-points) to 6 s (5 bands, 392 irreducible k-points) on 4 vCPUs (AMD EPYC), summing to 15 s.", "Together these used 34 vCPU-minutes."]}}